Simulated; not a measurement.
{"formula": "Mo3PtB3", "space_group": "Cmcm", "property": "relaxed structure and formation energy", "method": {"name": "r²SCAN", "program": "dft", "known_error": "On alloys and other crystals with few anions or none in our tests, it missed measured formation enthalpies by 0.05 eV per atom and volumes by 1.5% on average. Its competing phases and elements may have used any of our builds. Put on one zero, their energies agreed within 0.13 meV per atom in nine of ten, but about one magnetic run in fifty ended in another state."}, "notes": ["A learned potential took the relaxation's first steps, and DFT finished it. No distortion of lower symmetry was looked for, except any that an order of spins or orbitals brings, so the crystal may be unstable against one.", "The values with spin–orbit coupling rest on a further run, with no atom moved. All the others leave it out.", "The hull is built from a list of measured and predicted phases of these elements, in the same method. Most of those were relaxed by a learned potential and then loosely by DFT, which in a few left the potential's cell as it was.", "In our tests the cohesive energies of 22 transition metals missed by 0.4 eV per atom on average, and a compound carries its elements' errors in proportion.", "The states at the Fermi level are averaged over about 0.1 eV.", "A label such as Mo1 counts that element's sites, in the structure's order.", "The formation energy is relative to bcc Mo, fcc Pt and α-rhombohedral B.", "Our list of phases has no other structure of this formula, so none was compared."], "structure": {"cell": {"a": 3.209, "b": 8.684, "c": 11.197}, "sites": [["Mo", "4c", 0, 0.0024, 0.25], ["Mo", "8f", 0, 0.2824, 0.6178], ["Pt", "4a", 0, 0, 0], ["B", "4c", 0, 0.2961, 0.25], ["B", "8f", 0, 0.4061, 0.1135]], "relaxed_in": "r²SCAN", "before_relaxation": {"source": "a calculated one from the Open Quantum Materials Database", "space_group": "Cmcm", "cell": {"a": 3.221, "b": 8.744, "c": 11.229}, "sites": [["Mo", "4c", 0, 0.003, 0.25], ["Mo", "8f", 0, 0.2821, 0.6176], ["Pt", "4a", 0, 0, 0], ["B", "4c", 0, 0.2968, 0.25], ["B", "8f", 0, 0.406, 0.1137]]}}, "values": {"formation_energy_eV_per_atom": -0.418, "energy_above_hull_meV_per_atom": 66, "cohesive_energy_eV_per_atom": 6.3, "band_gap_eV": 0.0, "states_at_fermi_level_per_eV_per_atom": 0.36, "unenhanced_sommerfeld_coefficient_mJ_per_K2_per_mol_of_atoms": 0.86, "density_g_per_cm3": 10.97, "volume_Å3_per_atom": 11.15, "magnetic_order": "none", "formation_energy_with_spin_orbit_eV_per_atom": -0.414, "band_gap_with_spin_orbit_eV": 0.0, "states_at_fermi_level_with_spin_orbit_per_eV_per_atom": 0.37, "dimensions_of_bonding": 3, "is_polar": false, "nearest_neighbours_Å": {"B–B": 1.8, "Pt–B": 2.2, "Mo–B": 2.29}, "neighbours": {"Mo1": "7 B (4 at 2.37, 2 at 2.40 and 1 at 2.55 Å), 2 Pt at 2.80 Å and 8 Mo (4 at 2.87, 2 at 2.88 and 2 at 3.21 Å)", "Mo2": "6 B (4 at 2.29, 1 at 2.71 and 1 at 2.80 Å), 3 Pt (1 at 2.79 and 2 at 2.81 Å) and 8 Mo at 2.87 to 3.21 Å", "Pt": "4 B at 2.20 Å and 8 Mo (2 at 2.79, 2 at 2.80 and 4 at 2.81 Å)", "B1": "2 B at 1.80 Å (116° apart) and 7 Mo (4 at 2.29, 2 at 2.40 and 1 at 2.55 Å)", "B2": "1 B at 1.80 Å, 2 Pt at 2.20 Å and 6 Mo (4 at 2.29 to 2.37 and 2 at 2.71 to 2.80 Å)"}, "shortest_distances_of_other_pairs_Å": {"Pt–Pt": 3.21}, "lowest_mixture_of_other_formulas": [{"formula": "MoB", "space_group": "I4_1/amd", "share_of_atoms": 0.786, "formation_energy_eV_per_atom": -0.525, "structure_is_from": "the Materials Project"}, {"formula": "Pt2B", "space_group": "Pnnm", "share_of_atoms": 0.107, "formation_energy_eV_per_atom": -0.285, "structure_is_by_analogy": true}, {"formula": "MoPt2", "space_group": "Immm", "share_of_atoms": 0.107, "formation_energy_eV_per_atom": -0.387, "structure_is_from": "the Materials Project"}], "energy_above_that_mixture_meV_per_atom": 66}, "notes_on_the_results": {"notes": ["The relaxed crystal is itself among the listed phases, one built by analogy with a form of Mo₃NiB₃.", "No lower state came from starting with parallel spins."]}, "run_times": {"relaxation_and_ground_state": ["The learned potential PET-MAD, first guess at the structure, which DFT may not use (14 atoms): 9 s on 4 vCPUs (AMD EPYC).", "r²SCAN single point, 4 runs (14 atoms): from 11 s (192 k-points, light settings) to 21 s (192 k-points, spin-polarised, light settings) on 4 vCPUs (AMD EPYC), summing to 65 s.", "r²SCAN single point (14 atoms, 576 k-points): 10 s on 16 vCPUs (AMD EPYC).", "r²SCAN relaxation, 2 runs (14 atoms): 12 s (576 k-points, 3 steps) and 13 s (288 k-points, 7 steps) on 16 vCPUs (AMD EPYC).", "r²SCAN single point with band energies (14 atoms, 288 k-points, bands at 238 k-points): 12 s on 16 vCPUs (AMD EPYC).", "r²SCAN single point with density of states (14 atoms, 180 k-points, 1,440-point k-mesh for the density of states): 10 s on 16 vCPUs (AMD EPYC).", "r²SCAN+SOC single point with density of states (14 atoms, 180 k-points, 1,440-point k-mesh for the density of states): 28 s on 16 vCPUs (AMD EPYC).", "Together these used 28 vCPU-minutes."]}}